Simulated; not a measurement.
{"formula": "YGa3(BO3)4", "space_group": "R32", "property": "surface energy and band edges", "of": {"face": "(1 1 -2 3)", "terminations": ["O, with 2 O at 0.08 Å and B at 0.40 Å beneath it as cut", "O, with 2 O at 0.13 Å beneath it as cut"]}, "method": {"name": "r²SCAN on a slab, with HSE06 for the band edges that are marked so", "program": "dft", "known_error": "In our tests on ten faces, ionisation energies were on average 0.4 eV off in HSE06 and 0.8 in r²SCAN, and up to 1.1 and 1.7 too low (MgO), and seven faces' affinities 0.3 and 0.4 eV off on average, and up to 0.9 and 1.2; the surface energy is untested."}, "notes": ["The band edges are the crystal's own, and leave out the face's states in the gap, which either side may hold.", "The cut breaks 10.3 Ga–O (1.93 to 2.00 Å) and 3.4 Y–O (2.33 Å) bonds per nm², for the two new faces together.", "The slab's two sides differ, so its energy and stress are their means, and any pair of numbers is in the order of the terminations.", "The slab is bare and stoichiometric. A learned potential (PET-OMat) chose its cut and starting positions, from which r²SCAN relaxed it, with its middle held. A reconstruction may have been missed.", "The remaining notes are on the crystal's structure and ground state.", "The gap in r²SCAN is typically 20 to 30% too narrow, by our tests."], "structure": {"cell": {"a": 9.45, "c": 7.433}, "sites": [["Y", "3a", 0, 0, 0], ["Ga", "9d", 0.5511, 0, 0], ["B", "3b", 0, 0, 0.5], ["B", "9e", 0.4465, 0, 0.5], ["O", "9e", 0.5919, 0, 0.5], ["O", "9e", 0.8543, 0, 0.5], ["O", "18f", 0.0272, 0.2123, 0.1832]], "relaxed_in": "r²SCAN", "starting_structure": "a calculated one from the Materials Project", "slab": {"atoms": 160, "thickness_A": 17.6, "surface_cell": {"a": 5.99, "b": 14.65, "gamma": 84.3}}}, "values": {"mean_surface_energy_J_per_m2": 1.11, "ionisation_energy_eV": [7.5, 7.53], "electron_affinity_eV": [1.95, 1.97], "ionisation_energy_hse06_eV": [8.35, 8.39], "electron_affinity_hse06_eV": [1.58, 1.62], "filled_surface_states_above_valence_top_eV": 0.92, "empty_surface_states_below_conduction_bottom_eV": 1.75, "mean_tensile_surface_stress_averaged_over_directions_N_per_m": 1.8, "outer_atoms_move_out_from_slab_middle_A": [{"O": -0.15}, {"O": 0.1}]}, "ground_state": {"method": "r²SCAN", "program": "dft", "energy_above_hull_meV_per_atom": 5, "magnetic_order": "none"}, "notes_on_the_results": {"notes": ["Another cut of this face gives 1.08 J/m², as the mean of its two sides."]}, "run_times": {"this_property": ["The learned potential PET-OMat, first guess at the structure, which DFT may not use (20 atoms): 12 s on 4 vCPUs (AMD EPYC).", "The learned potential PET-OMat, screening and relaxations of candidate slabs, 4 runs: from 2.3 min (at most 128 atoms, 1 face) to 16 min (at most 128 atoms, 12 faces) on 16 vCPUs, summing to 31 min.", "r²SCAN single point, 15 runs (cell with vacuum): from 12 s (40 atoms, 9 k-points) to 1.8 min (160 atoms, 8 k-points) on 16 vCPUs, summing to 12 min.", "r²SCAN single point, 3 runs (20 atoms): from 16 s (80 k-points) to 24 s (96 k-points) on 4 vCPUs, summing to 56 s.", "r²SCAN single point (40 atoms, 16 k-points, cell with vacuum): 13 s on 16 vCPUs (AMD EPYC).", "r²SCAN relaxation in a fixed cell (40 atoms, 9 k-points, cell with vacuum, 5 steps): 24 s on 16 vCPUs (AMD EPYC).", "r²SCAN relaxation in a fixed cell, 7 runs (cell with vacuum): from 30 s (80 atoms, 6 k-points, 6 steps) to 2.1 min (160 atoms, 6 k-points, 7 steps) on 16 vCPUs (AMD EPYC), summing to 9.0 min.", "r²SCAN single point with band energies, 4 runs (cell with vacuum): from 60 s (60 atoms, 16 k-points, bands at 38 k-points) to 5.9 min (160 atoms, 8 k-points, bands at 22 k-points) on 16 vCPUs, summing to 14 min.", "r²SCAN single point with band energies, 2 runs (20 atoms, bands at 1 k-point): 10 s (28 k-points) and 12 s (54 k-points) on 4 vCPUs (AMD EPYC).", "HSE06 single point with band energies (20 atoms, 28 k-points, bands at 3 k-points): 30 s on 16 vCPUs (AMD EPYC).", "HSE06 single point, 4 runs (cell with vacuum): from 41 s (40 atoms, 9 k-points) to 2.3 min (80 atoms, 6 k-points) on 16 vCPUs (AMD EPYC), summing to 7.0 min.", "Together these used 20 vCPU-hours.", "These runs were for 4 cuts of its faces together."]}}